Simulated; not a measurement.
{"formula": "V2Ru", "space_group": "I4/mmm", "property": "orbital make-up of the electronic states", "method": {"name": "r²SCAN, with Löwdin's projections of the states", "program": "our DFT code", "known_error": "In our tests on 61 crystals, our DFT code and VASP agreed within 0.05 eV on a centre and 1 point on a share nine times in ten, but another choice of orbitals often changes a share by 10 to 60% of itself, and typically moves a centre by 0.1 eV, or by 0.3 for an early metal's d and 0.7 for a metal's p."}, "notes": ["Our DFT code projects the states on free atoms' orbitals, made orthogonal by Löwdin's method, and our own script averages over energy, so counts and shares are approximate.", "A shell's centre is the mean energy of the middle 80% of its filled states, over all its element's atoms, and its marks are the means around their 10% and 90% points. Its count includes its share of the bonds, so a formally empty shell has one too.", "Energies are from the Fermi level, and states are counted down to −12 eV, or −17 for V 3d. A shell may have gaps between its marks, so its centre is a mean and needn't be a level. Weight in a distant band can pull a mark far out, and the centre too.", "Densities of states are of both spins, and are converged to about 5%, except beside narrow peaks and in dips. Those at the Fermi level are averaged over about 0.1 eV, so beside a steep edge they take in its tail.", "The rest of the states lies in shells that aren't named, such as most elements' outer s, or in no orbital, as between the atoms. Most metals' empty p shells aren't projected on, so their neighbours' counts and shares take in part of that weight."], "values": {"filled_shells": {"V 3d": {"electrons_per_atom": 3.9, "centre_eV": -2.28, "lower_mark_eV": -4.4, "upper_mark_eV": -0.7}, "Ru 4d": {"electrons_per_atom": 7.3, "centre_eV": -3.52, "lower_mark_eV": -5.0, "upper_mark_eV": -1.7}}, "states_at_the_fermi_level_per_eV_per_atom": 0.67, "mean_states_per_eV_per_atom_in_ranges_from_the_fermi_level": {"−1.5 to 0 eV": 0.69, "−0.3 to 0 eV": 0.59, "0 to 0.3 eV": 0.83, "0 to 1.5 eV": 1.51}, "shares_at_the_fermi_level_percent": {"V 3d": 80, "Ru 4d": 13, "the rest": 7}, "states_at_the_fermi_level_per_eV_per_atom_of_its_element": {"V 3d": 0.81, "Ru 4d": 0.26}}, "structure": {"cell": {"a": 2.961, "c": 9.026}, "sites": [["V", "4e", 0, 0, 0.3311], ["Ru", "2a", 0, 0, 0]], "relaxed_in": "r²SCAN", "starting_structure": "a calculated one, made by putting other elements into a structure from the Materials Project or the Crystallography Open Database and relaxing it with the learned potential PET-OMat"}, "ground_state": {"method": "r²SCAN", "program": "our DFT code", "energy_above_hull_meV_per_atom": 0, "magnetic_order": "none"}, "notes_on_the_results": {"notes": ["Within 1.5 eV of the Fermi level the density of states, per eV and atom and averaged over about 0.1 eV, is highest (2.44) at +1.30 eV. Within 1.5 eV of the Fermi level it is lowest (0.47) at −0.35 eV."]}, "run_times": {"this_property": ["Our DFT code, r²SCAN single point with density of states (3 atoms, 13×13×13 k-mesh, 23×23×23 k-mesh for the density of states): 18 s on 4 vCPUs (AMD EPYC)."]}}